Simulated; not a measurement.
{"formula": "HgMo6S8", "space_group": "R-3", "property": "surface energy and work function", "of": {"face": "(1 1 -2 0)", "termination": "S, with MoS at 1.22 Å beneath it as cut"}, "method": {"name": "r²SCAN on a slab", "program": "dft", "known_error": "In our r²SCAN tests, work functions were 0.2 eV too low on average and up to 0.7 (37 faces of 16 crystals), and five elements' mean surface energies within 21% of measurement; compounds' are untested."}, "notes": ["The surface stress is rough: in our test on one face of a metal, it went from 0.8 to 1.9 N/m with the mesh and the thickness.", "The cut isn't flat, but goes round some atoms.", "The cut breaks 6.8 Mo–S (2.50 Å) and 3.4 Mo–Mo (3.29 Å) bonds per nm², for the two new faces together.", "The slab is bare and stoichiometric. A learned potential (PET-OMat) chose its cut and starting positions, from which r²SCAN relaxed it. A reconstruction may have been missed, and no other thickness was tried.", "The values leave out spin–orbit coupling."], "structure": {"cell": {"a": 9.528, "c": 10.709}, "sites": [["Hg", "3a", 0, 0, 0], ["Mo", "18f", 0.013, 0.171, 0.395], ["S", "6c", 0, 0, 0.2246], ["S", "18f", 0.0228, 0.3856, 0.2551]], "relaxed_in": "r²SCAN", "starting_structure": "a calculated one from the Materials Cloud three-dimensional crystals database, as copied in the data set Massive Atomic Diversity", "slab": {"atoms": 45, "thickness_A": 14.3, "surface_cell": {"a": 6.56, "b": 9.01, "gamma": 94.6}}}, "values": {"surface_energy_J_per_m2": 0.56, "work_function_eV": 5.31, "tensile_surface_stress_averaged_over_directions_N_per_m": 0.4, "outer_atoms_move_out_from_slab_middle_A": {"S": 0.08}}, "ground_state": {"method": "r²SCAN", "program": "dft", "energy_above_hull_meV_per_atom": 37, "magnetic_order": "none"}, "run_times": {"this_property": ["The learned potential PET-OMat, first guess at the structure, which DFT may not use (15 atoms): 13 s on 4 vCPUs (AMD EPYC).", "The learned potential PET-OMat, screening and relaxations of candidate slabs, 3 runs (at most 112 atoms): from 82 s (1 face) to 6.8 min (13 faces) on 16 vCPUs (AMD EPYC), summing to 11 min.", "r²SCAN relaxation in a fixed cell, 3 runs (cell with vacuum): from 70 s (45 atoms, 24 k-points, 10 steps) to 4.8 min (60 atoms, 18 k-points, 20 steps) on 16 vCPUs, summing to 7.3 min.", "r²SCAN single point, 6 runs: from 30 s (45 atoms, 54 k-points, cell with vacuum) to 90 s (60 atoms, 45 k-points, cell with vacuum) on 16 vCPUs (AMD EPYC), summing to 5.4 min.", "Together these used 6.4 vCPU-hours.", "These runs were for 3 cuts of its faces together."]}}